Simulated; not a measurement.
{"material": "amorphous Ti₀.₆Ba₀.₄O₁.₆ on 4H-SiC", "family": "amorphous insulators on GaN and silicon carbide", "design": {"channel": "4H-SiC", "host": "Ti", "guest": "Ba", "share": 0.4, "nitrogen": 0}, "what": "one cell of amorphous Ti₀.₆Ba₀.₄O₁.₆", "formula": "Ba15Ti23O61", "method": "Quenched from the melt with the learned potential PET-MAD, which also gave the vibrations, and relaxed with its cell in r²SCAN (our DFT code). The gap with vibrations is from one snapshot, so its difference from the gap at rest is noisy. A gap is at Γ. It passes over one filled level for every 20 anions, and up to as many empty ones that are spread over fewer than ten atoms. The optical permittivity is from r²SCAN in VASP.", "check_against_measurements": {"summary": "Barriers for holes were compared with 18 photoemission values from three groups, mostly of simple oxides on GaN. A change of insulator within one group's values was 0.63 eV off, against 1.03 eV for predicting no change, but among the metal oxides alone it was hardly better than predicting no change. Barriers for electrons failed the same check (1.6 eV off, no better than no change), and oxynitrides, the interface's own dipole and the other properties are unchecked.", "properties": {"barrier for holes": {"bar": "missed, with an error in a change of 0.63 eV, where 0.5 was allowed and predicting no change gives 1.03", "least_change_taken_as_resolved": "0.65 eV"}}, "failed": {"barrier for electrons": "an error in a change of 1.63 eV, against a bar of 0.50 and 1.60 for predicting no change"}}, "known_limit": "Against 12 measured cases on GaN and SiC, ten of this method's conduction edges were within about 0.8 eV, as often high as low. MgO's was about 3 eV too low, and that of an oxide of Al and Ti 1.5 eV too high. So a change in the barrier for electrons between insulators was no better than predicting none.", "caveats": ["By our own rule, a cell is partly crystallised if its cations' strongest Bragg peak is over half a perfect crystal's. Glassy ones have 0.15 to 0.4 of it, and some lie between.", "The hybrid's gaps of these glasses can miss those of real films by about 2 eV either way. Silica's is 9.9 eV against a measured 8.9 (Afanas'ev and Stesmans, 2000), and MgO's barriers on GaN are 2.3 eV for holes and 0.1 for electrons, against a measured 1.2 and 2.8 (Supardan and colleagues, 2019)."], "quench_ps": 14.7, "partly_crystallised": false, "density_g_cm3": 4.118, "optical_permittivity_zz": 3.657, "gap_ev": {"r2scan": 3.528, "hse06": 4.744, "dielectric_dependent_pbe0": 5.741, "dielectric_dependent_pbe0_with_vibrations": 5.488}, "cations": {"Ba": {"anions_around": 6.667, "median_bond_angstrom": 2.768}, "Ti": {"anions_around": 4.739, "median_bond_angstrom": 1.883}}, "largest_force_left_ev_angstrom": 0.06, "structure_from_learned_potential": {"lattice_angstrom": [[11.885, 0.0, 0.0], [0.0, 11.885, 0.0], [0.0, 0.0, 11.885]], "sites_fractional": [["O", 0.5424, 0.6889, 0.4105], ["Ba", 0.3854, 0.0255, 0.3913], ["Ti", 0.7378, 0.0419, 0.3311], ["Ba", 0.8168, 0.2693, 0.7942], ["O", 0.0335, 0.8799, 0.5981], ["O", 0.2407, 0.0065, 0.5666], ["O", 0.9863, 0.6363, 0.0241], ["Ba", 0.3484, 0.0862, 0.7344], ["Ba", 0.1163, 0.7834, 0.9058], ["Ti", 0.1339, 0.5584, 0.4147], ["O", 0.2113, 0.1698, 0.9031], ["O", 0.2008, 0.1455, 0.3344], ["Ba", 0.6614, 0.959, 0.6144], ["Ti", 0.5075, 0.2544, 0.5187], ["O", 0.2436, 0.1958, 0.1185], ["O", 0.4182, 0.3361, 0.6231], ["O", 0.6902, 0.5686, 0.8814], ["O", 0.8226, 0.0312, 0.4517], ["Ti", 0.4795, 0.3484, 0.7648], ["O", 0.8494, 0.9113, 0.7553], ["Ti", 0.7914, 0.9069, 0.9086], ["Ba", 0.8775, 0.2756, 0.126], ["O", 0.5709, 0.2219, 0.7984], ["O", 0.0987, 0.0164, 0.0544], ["O", 0.941, 0.5305, 0.229], ["Ti", 0.4112, 0.7741, 0.7366], ["O", 0.4596, 0.6315, 0.663], ["Ti", 0.7217, 0.4438, 0.5783], ["O", 0.6603, 0.3092, 0.5007], ["Ti", 0.8449, 0.5905, 0.9752], ["O", 0.8747, 0.314, 0.3636], ["O", 0.6933, 0.2414, 0.998], ["Ti", 0.6861, 0.6644, 0.4608], ["O", 0.9428, 0.1235, 0.6594], ["O", 0.4753, 0.4901, 0.8347], ["O", 0.3513, 0.7535, 0.2665], ["O", 0.5035, 0.1146, 0.5659], ["Ba", 0.6137, 0.81, 0.2044], ["O", 0.3328, 0.7524, 0.8625], ["O", 0.4602, 0.134, 0.9864], ["O", 0.1567, 0.4914, 0.116], ["Ti", 0.1871, 0.8696, 0.5554], ["Ti", 0.0818, 0.0987, 0.9271], ["O", 0.6235, 0.4173, 0.7012], ["O", 0.3591, 0.2995, 0.8435], ["O", 0.7402, 0.5054, 0.4232], ["Ba", 0.0254, 0.2001, 0.4563], ["O", 0.4627, 0.9102, 0.7076], ["O", 0.1199, 0.4113, 0.4049], ["Ba", 0.2942, 0.3539, 0.2717], ["O", 0.2534, 0.954, 0.2118], ["O", 0.0714, 0.6156, 0.5364], ["Ti", 0.9569, 0.9734, 0.1479], ["O", 0.2756, 0.7755, 0.639], ["O", 0.0033, 0.1059, 0.2207], ["O", 0.8794, 0.4468, 0.9424], ["O", 0.18, 0.7258, 0.1103], ["O", 0.182, 0.844, 0.4042], ["O", 0.9793, 0.2098, 0.9359], ["Ba", 0.0956, 0.4153, 0.9187], ["O", 0.0788, 0.9909, 0.8112], ["O", 0.7643, 0.6901, 0.3183], ["O", 0.7198, 0.4141, 0.2236], ["O", 0.8524, 0.4221, 0.6374], ["O", 0.8994, 0.9552, 0.9982], ["Ti", 0.6421, 0.7138, 0.9358], ["Ti", 0.606, 0.1444, 0.927], ["Ti", 0.9721, 0.985, 0.6989], ["Ti", 0.0728, 0.6067, 0.152], ["O", 0.8158, 0.9561, 0.2221], ["Ba", 0.9208, 0.6414, 0.6856], ["Ti", 0.4075, 0.6336, 0.3465], ["O", 0.0981, 0.5845, 0.7998], ["Ba", 0.9346, 0.8238, 0.4005], ["O", 0.2931, 0.5697, 0.4317], ["Ba", 0.3481, 0.606, 0.0349], ["O", 0.036, 0.8661, 0.2123], ["Ba", 0.5903, 0.4402, 0.0505], ["O", 0.7556, 0.7789, 0.5227], ["O", 0.1062, 0.6627, 0.2986], ["Ti", 0.3406, 0.2334, 0.9934], ["O", 0.3807, 0.3626, 0.0562], ["O", 0.4392, 0.5359, 0.2424], ["O", 0.6078, 0.9707, 0.3564], ["O", 0.7014, 0.0373, 0.8689], ["O", 0.6848, 0.5956, 0.6137], ["O", 0.6709, 0.8588, 0.9962], ["Ti", 0.1702, 0.0889, 0.1995], ["O", 0.8172, 0.7373, 0.8998], ["O", 0.4433, 0.2469, 0.3883], ["O", 0.7066, 0.1891, 0.2831], ["Ti", 0.5779, 0.5761, 0.7443], ["Ti", 0.7975, 0.5509, 0.2531], ["Ba", 0.2577, 0.5484, 0.6617], ["O", 0.5471, 0.6707, 0.0423], ["Ti", 0.7325, 0.3238, 0.3541], ["O", 0.5701, 0.7327, 0.8031], ["O", 0.7609, 0.6008, 0.1043], ["Ti", 0.2023, 0.812, 0.2465]]}, "structure_after_r2scan": {"lattice_angstrom": [[11.706, 0.237, 0.26], [0.237, 11.709, -0.146], [0.26, -0.146, 12.182]], "sites_fractional": [["O", 0.5406, 0.6861, 0.4099], ["Ba", 0.3817, 0.0327, 0.3903], ["Ti", 0.7275, 0.047, 0.329], ["Ba", 0.8155, 0.279, 0.7983], ["O", 0.0354, 0.8868, 0.591], ["O", 0.2402, 0.0084, 0.5626], ["O", 0.9903, 0.6284, 0.0267], ["Ba", 0.3393, 0.0901, 0.7314], ["Ba", 0.1048, 0.7814, 0.9095], ["Ti", 0.1342, 0.5655, 0.4154], ["O", 0.2089, 0.1769, 0.9092], ["O", 0.1907, 0.1483, 0.33], ["Ba", 0.6676, 0.9754, 0.6259], ["Ti", 0.4993, 0.2617, 0.523], ["O", 0.2465, 0.1916, 0.1195], ["O", 0.4146, 0.3452, 0.636], ["O", 0.6968, 0.5686, 0.8803], ["O", 0.809, 0.0373, 0.4478], ["Ti", 0.4805, 0.3497, 0.772], ["O", 0.8707, 0.8929, 0.7635], ["Ti", 0.7981, 0.9032, 0.9116], ["Ba", 0.8741, 0.2739, 0.1227], ["O", 0.5774, 0.2198, 0.7988], ["O", 0.1023, 0.0113, 0.0523], ["O", 0.9432, 0.5213, 0.223], ["Ti", 0.4098, 0.7752, 0.7366], ["O", 0.4636, 0.627, 0.6688], ["Ti", 0.7265, 0.4403, 0.5752], ["O", 0.6517, 0.3157, 0.4961], ["Ti", 0.8473, 0.5887, 0.9834], ["O", 0.8673, 0.3061, 0.3518], ["O", 0.6881, 0.2372, 0.9972], ["Ti", 0.6846, 0.6665, 0.4637], ["O", 0.9279, 0.1182, 0.6654], ["O", 0.4797, 0.4919, 0.8428], ["O", 0.3559, 0.7423, 0.2537], ["O", 0.5001, 0.1191, 0.5656], ["Ba", 0.6194, 0.8075, 0.2008], ["O", 0.323, 0.7513, 0.8567], ["O", 0.4599, 0.1196, 0.9777], ["O", 0.1662, 0.4863, 0.1112], ["Ti", 0.1921, 0.8691, 0.5498], ["Ti", 0.0853, 0.0954, 0.9293], ["O", 0.6302, 0.4137, 0.7016], ["O", 0.3586, 0.302, 0.8507], ["O", 0.7411, 0.5059, 0.4234], ["Ba", 0.0116, 0.2104, 0.4621], ["O", 0.4635, 0.9128, 0.7135], ["O", 0.1142, 0.4181, 0.4093], ["Ba", 0.2922, 0.3542, 0.2674], ["O", 0.257, 0.9504, 0.2113], ["O", 0.0712, 0.6323, 0.5363], ["Ti", 0.9584, 0.9727, 0.1487], ["O", 0.2811, 0.7781, 0.6351], ["O", 0.9996, 0.1087, 0.2154], ["O", 0.8767, 0.4395, 0.9543], ["O", 0.1782, 0.7228, 0.11], ["O", 0.1908, 0.8405, 0.4016], ["O", 0.9748, 0.2045, 0.9351], ["Ba", 0.0988, 0.4111, 0.9172], ["O", 0.0925, 0.9942, 0.8063], ["O", 0.7679, 0.6935, 0.3259], ["O", 0.7162, 0.4201, 0.2246], ["O", 0.8604, 0.4076, 0.623], ["O", 0.905, 0.9455, 0.0014], ["Ti", 0.6413, 0.7174, 0.9328], ["Ti", 0.6084, 0.1398, 0.923], ["Ti", 0.9797, 0.9837, 0.7042], ["Ti", 0.0759, 0.6029, 0.1519], ["O", 0.8128, 0.9596, 0.2202], ["Ba", 0.9128, 0.648, 0.6883], ["Ti", 0.4134, 0.6277, 0.3389], ["O", 0.0918, 0.5793, 0.7958], ["Ba", 0.9318, 0.8309, 0.4048], ["O", 0.2962, 0.5674, 0.4235], ["Ba", 0.3505, 0.6066, 0.025], ["O", 0.0389, 0.8704, 0.2196], ["Ba", 0.5935, 0.4428, 0.0568], ["O", 0.7479, 0.7832, 0.5281], ["O", 0.1027, 0.6603, 0.2968], ["Ti", 0.3438, 0.2296, 0.9955], ["O", 0.3922, 0.354, 0.0594], ["O", 0.4541, 0.524, 0.2394], ["O", 0.6004, 0.9712, 0.3483], ["O", 0.7138, 0.0346, 0.8599], ["O", 0.6919, 0.5946, 0.6165], ["O", 0.6683, 0.8652, 0.993], ["Ti", 0.1686, 0.0873, 0.1984], ["O", 0.8221, 0.733, 0.906], ["O", 0.4267, 0.2558, 0.4023], ["O", 0.6881, 0.194, 0.2811], ["Ti", 0.5829, 0.5746, 0.7474], ["Ti", 0.7986, 0.5516, 0.2548], ["Ba", 0.258, 0.5515, 0.6534], ["O", 0.5464, 0.677, 0.0399], ["Ti", 0.7226, 0.328, 0.35], ["O", 0.5677, 0.7331, 0.8059], ["O", 0.7604, 0.6081, 0.1124], ["Ti", 0.2058, 0.8092, 0.2449]]}, "run_times": ["r²SCAN and HSE06 on the channel's crystal in our DFT code (8 atoms): 8 s on 16 vCPUs (Intel Xeon).", "melt, quench and vibrations of the glass with PET-MAD, 6 runs (99 atoms): 2,505 to 2,643 s each on 4 vCPUs (AMD EPYC).", "r²SCAN relaxation of the glass in our DFT code, 6 runs (99 atoms): 275 to 1,051 s each on 16 vCPUs (Intel Xeon).", "levels of the glass in our DFT code, once with HSE06 and twice with dielectric-dependent PBE0, 6 runs (99 atoms): 404 to 877 s each on 16 vCPUs (Intel Xeon).", "melt and quench of the insulator on the channel with PET-MAD, 10 runs (271 atoms): 1,144 to 1,421 s each on 16 vCPUs (AMD EPYC).", "r²SCAN relaxation of the stack in our DFT code, 10 runs (367 atoms): 264 to 917 s each on 16 vCPUs (Intel Xeon)."]}